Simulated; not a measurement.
{"formula": "Y3Au3Bi4", "space_group": "I-43d", "property": "point defect", "of": {"defect": "Y vacancy"}, "method": {"name": "r²SCAN+rVV10 supercell at one k-point, searched from several starting structures in PBEsol, corrected for its size, and set against HSE06's band edges", "program": "VASP 6.6.1, with our DFT code for the band edges and the permittivity, and pydefect 0.10.1 for the correction"}, "notes": ["Charges from +1 to −3 were calculated, in a supercell of 60 atoms whose images lie 10.1 Å apart. There, at one mean-value k-point, away from Γ, VASP relaxed 38 defect structures with PBEsol, and then, with r²SCAN+rVV10, the best at each charge that the defect held. A relaxation stops, often at its first step in the second functional, once it is predicted to gain under 4 meV more in the first or 8 meV in the second, and that gain is counted. One that runs out of steps may have up to 50 meV left. The size correction (after Kumagai and Oba) uses a static permittivity of 38.", "At a charge of −1 or above, the vacancy's holes can bond the anions around it in many ways. So further starting structures brought those anions together, or moved one towards the empty site. The most promising new structures, if any, were also relaxed in r²SCAN+rVV10, and count where it finds them clearly lower. A still lower one isn't ruled out.", "The remaining notes are on the crystal's structure and ground state.", "Without spin–orbit coupling, the gap in r²SCAN+rVV10 of a compound of Pb, Bi or Po can be far wider than the real one, as it is in PbTe and Bi₂Te₃.", "With spin–orbit coupling a gap in r²SCAN+rVV10 is usually too narrow, so it needn't be nearer the real one than the gap without."], "caution": "Some of these results are doubtful; see the notes after them.", "structure": {"cell": {"a": 10.061}, "sites": [["Y", "12a", 0.375, 0, 0.25], ["Au", "12b", 0.875, 0, 0.25], ["Bi", "16c", 0.0904, 0.0904, 0.0904]], "relaxed_in": "r²SCAN+rVV10", "starting_structure": "a calculated one from the Alexandria database"}, "values": {"host_band_gap_eV": 0.74, "stable_charges": [0, -1, -3], "further_charges_may_be_stable": true, "transition_levels": [{"charges": "0/-1", "above_valence_band_eV": 0.12, "below_conduction_band_eV": 0.63, "kind": "probably a shallow acceptor"}, {"charges": "-1/-3", "above_valence_band_eV": 0.3, "below_conduction_band_eV": 0.44}], "formation_energy_with_fermi_level_at_valence_band_top_eV": {"0": 2.02, "-1": 2.13, "-2": 2.49, "-3": 2.74}, "formation_energy_with_fermi_level_in_mid_gap_eV": 1.62, "growth_for_these_energies": {"favours_the_defect": "most", "chemical_potentials_from_elements_at_0_K_eV": {"Y": -2.32}, "in_equilibrium_with": ["elemental Bi", "solid YAu₃ from the Materials Project"]}, "opposite_growth": {"chemical_potentials_from_elements_at_0_K_eV": {"Y": -2.24}, "in_equilibrium_with": ["solid YAu₃ from the Materials Project", "solid YBi from the Materials Project"], "adds_to_formation_energy_eV": 0.08}, "unpaired_electrons": {"0": 1, "-1": 0, "-3": 0}, "capture_of_a_carrier": {"charge_before": -1, "captures": "electron", "zero_phonon_line_eV": 0.39, "relaxation_energy_eV": 0.55, "mean_phonon_energy_meV": 4, "huang_rhys_factor": 139.3, "classical_barrier_to_nonradiative_capture_eV": 0.01, "emission_peak_if_radiative_eV": null, "emission_width_at_300_K_eV": null}}, "ground_state": {"method": "r²SCAN+rVV10", "program": "our DFT code", "energy_above_hull_meV_per_atom": 0, "magnetic_order": "none"}, "notes_on_the_results": {"notes": ["Aligned by the mean electrostatic potential, HSE06's valence-band top lies 0.11 eV below r²SCAN+rVV10's, and its conduction-band bottom 0.07 eV above r²SCAN+rVV10's, whose gap is 0.57 eV with the supercell's settings. These values leave out spin–orbit coupling, which narrows the ground state's gap by 0.18 eV. Unless it is said below, a deep level stays put while those edges move, so its depth changes by that edge's shift.", "The level (−1/−3) takes more than one electron at once, but there the charge −2 lies 0.05 eV higher, so near that a negative U isn't shown. At a charge of 0 the hole has a wide orbital made of the band's own states, so that hole's energy is counted from the valence-band top, and moves with it from r²SCAN to HSE06.", "At a charge of −3, its 4 nearest Au (at first 3.08 Å away) move about 0.05 Å outwards, and its 8 nearest Bi (at first 3.41 to 3.56 Å away) move about 0.05 Å inwards. At a charge of −1, one Bi atom nearby moves 1.1 Å towards the site, and then has 3 Au at 2.78 to 2.83 Å, 2 Y at 3.23 to 3.28 Å and 1 Bi at 3.37 Å. At a charge of 0, with one unpaired electron and 36% of the atoms' spin on four Bi and one Y, one Bi atom nearby moves 1.1 Å towards the site, and then has 3 Au at 2.79 to 2.83 Å, 2 Y at 3.23 to 3.28 Å and 1 Bi at 3.36 Å.", "At a charge of −1 the defect can capture an electron from the conduction-band bottom, which frees 0.39 eV. The atoms then move, by 16.1 amu^½ Å in mass-weighted distance, and give 0.55 eV to phonons, which is more than that, so it gives off no light. By the forces that set off that motion, the phonons' mean energy is 4 meV, and so the Huang–Rhys factor is 139. The two states' parabolas cross 0.01 eV up, which is the classical barrier to capture without light. Any error in HSE06's gap passes into these energies. This capture is at the level (−1/−2), 0.35 eV above the valence-band top and 0.39 eV below the conduction-band bottom. That isn't among the levels above, since the state at a charge of −2 misses being stable by 0.05 eV where it comes nearest. In that state, with one unpaired electron, its 4 nearest Au (at first 3.08 Å away) move about 0.05 Å outwards, and its 8 nearest Bi (at first 3.41 to 3.56 Å away) move about 0.05 Å inwards. Stiff modes rule the phonons' mean energy, so the Huang–Rhys factor is a lower bound. In our tests in GaN, this method's emission peaks were 0.15 to 0.9 eV too low.", "These further numbers aren't settled. A state at a charge of +1 isn't counted, since a carrier is too loosely held for this method to be trusted on its energy. If it is counted, then by r²SCAN+rVV10's own states, at +1, 0, −1, −2 and −3, (+1/0) lies 0.04 eV above the valence-band top. A carrier in a wide orbital is counted from its band edge there, and moves with it from r²SCAN to HSE06. The energy of so spread a hole depends on the cell. At its one k-point, the perfect crystal's highest filled level lies 0.14 eV below the valence-band top.", "The level (0/−1) is probably shallow, since nearly all of its depth is the correction for the cell's size. Only the nearest neighbours are listed, so longer bonds may be left out.", "The remaining notes are on the crystal's structure and ground state.", "The ground state's band edges weren't searched for again with spin–orbit coupling, so its gap with that may be too wide."], "on_the_method": {"known_error": "This sort of defect wasn't checked systematically, but donors' levels deeper than 0.1 eV were 0.4 eV from measured ones on average, and anion vacancies' 0.6 eV; formation energies were 0.5 eV off for Schottky and Frenkel pairs, nearly all in halides, and a like calculation of neutral oxygen vacancies was 0.8 eV off."}}, "run_times": {"this_property": ["Our DFT code, r²SCAN single point, 2 runs (20 atoms): 17 s (3×3×3 k-mesh) and 31 s (5×5×5 k-mesh) on 4 vCPUs (AMD EPYC).", "Our DFT code, r²SCAN single point with band energies, 3 runs (20 atoms, 4×4×4 k-mesh): from 13 s (bands at 20 k-points) to 18 s (bands at 19 k-points) on 16 vCPUs (AMD EPYC), summing to 47 s.", "Our DFT code, r²SCAN single point with band energies (20 atoms, 32 k-points, bands at 4 k-points): 23 s on 4 vCPUs (AMD EPYC).", "Our DFT code, HSE06 single point with band energies (20 atoms, 3×3×3 k-mesh, bands at 3 k-points): 2.8 min on 16 vCPUs (AMD EPYC).", "Our DFT code, r²SCAN DFPT Γ-point phonons, permittivity and Born charges with their ground state (20 atoms, 5×5×5 k-mesh, further k-points of its own for the field's response): 4.3 min on 16 vCPUs (AMD EPYC).", "pydefect, finite-size charge corrections, 46 runs: 2 to 3 s each on 4 vCPUs, summing to 1.7 min.", "Its runs, timed or not, include those on the perfect crystal, and any on an element, but not those behind its hull of competing phases."]}}